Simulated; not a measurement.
{"formula": "Ga5Al7", "space_group": "C2/m", "property": "Bader charges", "method": {"name": "r²SCAN, with Bader's analysis of the density", "program": "our DFT code", "known_error": "In our tests on over 100 crystals, our DFT code's and VASP's mean charges of an element differed by 0.01 e in the median, and by about 0.3 e at most, in perchlorates, where our DFT code's match a calculation with all the electrons."}, "notes": ["Sites are numbered by element in the order of the structure's list, and are given only where an element's atoms differ by 0.05 e or more.", "A Bader charge is not an oxidation state: in a salt it's usually smaller, and in an alloy it also counts how the atoms share the space.", "Our own script averages the atoms' charges, and gives any maximum of the density on a bond between two like atoms of a non-metal or metalloid to those atoms.", "Electrons between the atoms, as in an electride, count as an atom's unless the density has a maximum there."], "values": {"mean_charges_e": {"Ga": -0.49, "Al": 0.35}, "charges_of_unlike_sites_e": {"Ga1": -0.6, "Ga2": -0.38, "Ga3": -0.56, "Al1": 0.41, "Al2": 0.27, "Al3": 0.32, "Al4": 0.44}, "mean_basin_volumes_Å3": {"Ga": 18.8, "Al": 14.9}}, "structure": {"cell": {"a": 14.558, "b": 2.896, "c": 10.562, "beta": 116.98}, "sites": [["Ga", "2a", 0, 0, 0], ["Ga", "4i", 0.1628, 0, 0.4924], ["Ga", "4i", 0.3028, 0, 0.248], ["Al", "2d", 0, 0.5, 0.5], ["Al", "4i", 0.0293, 0, 0.7515], ["Al", "4i", 0.3336, 0, 0.0025], ["Al", "4i", 0.3615, 0, 0.7518]], "relaxed_in": "r²SCAN", "starting_structure": "a calculated one from the Alexandria database"}, "ground_state": {"method": "r²SCAN", "program": "our DFT code", "energy_above_hull_meV_per_atom": 91, "magnetic_order": "none"}, "run_times": {"this_property": ["Our DFT code, r²SCAN single point with Bader charges (12 atoms, 432 k-points): 10 s on 16 vCPUs (AMD EPYC)."]}}